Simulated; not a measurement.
{"formula": "CuO", "space_group": "P4_2/mmc", "property": "refractive index and optical absorption", "method": {"name": "r²SCAN by independent particles, moved to HSE06's gap, without excitons, local fields, phonons or spin–orbit coupling", "program": "dft", "known_error": "We have no test on magnets, and in our tests on 54 other crystals with direct gaps over 1.2 eV, it missed the refractive index measured below the gap by 3% on average."}, "notes": ["The onsets share the error of HSE06's gap. In our tests on nine magnetic oxides of copper, HSE06's gap was always wider than the measured one, by 1.4 eV on average.", "The remaining notes are on the crystal's structure and ground state.", "A real form can lie above another if it is made at high pressure or temperature. DFT can also misrank two forms, as r²SCAN puts rutile above anatase, and hcp Co above bcc.", "r²SCAN binds monovalent Cu in oxides too weakly against divalent Cu and the metal, by about 0.1 eV for each Cu atom in our test against measurement. So it makes Cu₂O unstable against CuO and Cu, though the real one is stable.", "r²SCAN can choose the wrong magnetic order, or give one to a crystal that really has none."], "caution": "Some of these results are doubtful; see the notes after them.", "values": {"refractive_index_at_long_wavelengths": 2.52, "electronic_permittivity": 6.35, "refractive_index_at_589_nm": 2.76, "refractive_index_at_589_nm_by_polarisation": {"across c": 2.61, "along c": 3.02}, "birefringence_at_long_wavelengths": 0.326, "birefringence_at_589_nm": 0.404, "abbe_number": 6.8, "onset_of_direct_absorption_at_1_per_μm_eV": 3.09, "onset_above_band_gap_eV": 0.38, "onset_of_direct_absorption_at_10_per_μm_eV": 3.09, "direct_absorption_at_589_nm_per_μm": 0, "efficiency_of_an_ideal_solar_cell_0.5_μm_thick_by_direct_absorption_percent": 3.1}, "measured": ["Measured on CuO (C2/c): electronic permittivity 6.45 (polycrystal, ellipsometry).", "Measured on CuO (tenorite, C2/c): refractive index 2.63 (at 589 nm).", "Measured on CuO (tenorite, C2/c): refractive index 2.63 (at 589 nm, single value given for biaxial crystal).", "Measured on CuO (C2/c): refractive index 2.63 (at 589 nm, 298 K).", "Measured on CuO (C2/c): refractive index 2.7 (at 632.8 nm).", "Measured on CuO (C2/c): refractive index 2.54 (long-wavelength limit, n infinity).", "Measured on CuO (tenorite, C2/c): size of the birefringence 0.54 (single crystal)."], "structure": {"cell": {"a": 2.894, "c": 5.141}, "sites": [["Cu", "2c", 0, 0.5, 0], ["O", "2e", 0, 0, 0.25]], "relaxed_in": "r²SCAN", "starting_structure": "a measured one from the Crystallography Open Database"}, "ground_state": {"method": "r²SCAN", "program": "dft", "energy_above_hull_meV_per_atom": 9, "magnetic_order": "antiferromagnetic"}, "notes_on_the_results": {"notes": ["Every transition is moved up by 2.26 eV, which makes the least direct gap 3.09 eV, as in HSE06. The band gap in HSE06 is 2.71 eV, and without phonons nothing is absorbed between the two.", "The transition across r²SCAN's least direct gap is forbidden or nearly so: its Kane energy 2|p|²/m is under 0.01 eV. The first transition at that point whose mean Kane energy is 1 eV or more lies 2.99 eV higher. But absorption is strong just above that gap, so the transition across the least direct gap doesn't describe the edge.", "The polarisations' onsets lie close together: their spread, from where one reaches 1 per μm to where all do, is 0.02 eV.", "Up to 10 eV, the mean ε₂, smoothed, has peaks of 10 at 3.3 eV, 14 at 3.9 eV, 6.2 at 5.3 eV and 6.2 at 8.6 eV.", "Sunlight (AM1.5G) offers 3.9 mA/cm² above the band gap of 2.71 eV, of which a film 500 nm thick on a mirror, with no reflection at its front, absorbs 1.4. With only the radiative loss of a perfect absorber with that gap, a film's efficiency would be 3.1%. That counts only direct absorption. With so indirect a gap a real film also absorbs with a phonon's help, as silicon does, and could be far more efficient. That is as uncertain as the absorption near the edge.", "The shift exceeds the gap that it corrects, so the strength of the absorption near the edge is uncertain. Where that absorption is strong, the index is uncertain too, even at long wavelengths. In a magnet one shift for all transitions is crude, and those within an ion's own shell, which colour many such crystals, are missing.", "The remaining notes are on the crystal's structure and ground state.", "Its volume ends 6% larger than in the measured structure from which it began, which is beyond the usual error.", "The crystal's relaxation began in space group C2/c with 4 atoms in the primitive cell, and ended within 0.03 Å of the higher symmetry of space group P4_2/mmc.", "The crystal lies 9 meV per atom above another structure of this formula, one from the Materials Project in space group C2/c. That structure was calculated in its measured magnetic order, which our search of orders doesn't reach.", "Without a U, the gap in r²SCAN of a compound with moments on an open d shell can be several times too narrow."]}, "run_times": {"this_property": ["HSE06 single point with band energies (8 atoms, 75 k-points, bands at 6 k-points, spin-polarised): 1.7 min on 16 vCPUs (AMD EPYC).", "r²SCAN single point with independent-particle optics, 2 runs (8 atoms, 512 k-points, spin-polarised): 18 s (1 k-point for the optics, 11 empty bands) and 2.2 min (22 empty bands) on 16 vCPUs (AMD EPYC).", "Together these used 68 vCPU-minutes."]}}